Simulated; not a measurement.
{"title": "Electromigration: the electrons' wind on Al as it jumps into a vacancy of RhAl", "method": "Plane-wave PAW DFT, at 570 eV with a Fermi–Dirac smearing of 0.1 eV and no spin–orbit coupling, in a cell of 108 sites at the cold lattice. r²SCAN relaxed this named jump's ends, from shaken starts, and its path, by a nudged elastic band of five images that also tried three routes to the side, and searched its start and top for lower electronic states. Other routes through the crystal weren't searched here. On a spline through that band, and with no further relaxation, 11 images (half of them by symmetry) gave self-consistent Hamiltonians on 4×4×4 k-points, which the program projected on s, p and d orbitals on 2×2×2. The highest energy is that of a parabola through the top three. The wind is from our own script, and not from that program. It sets each Hamiltonian into the infinite crystal, solves for the scattered waves at the Fermi level (broadened by 0.06 eV) to all orders, fills them as a current would with one relaxation time for all, and sums their work on the atom and its yielding neighbours. Between images it interpolates the Hamiltonians by a cubic, and takes more points of that wherever the force peaks. PBEsol, RPBE and LAK take the same path, scaled to each one's own volume of the crystal, and start from the same spin state. This is a jump in the bulk, whereas atoms in a thin line mostly move along its boundaries and faces. LAK's energies aren't given.", "our tests": "From cells of 64 sites to ones of 108 or 125, r²SCAN's K changed by 1 to 11% for the own atoms of Al, Cu and Mo, by 9 µΩ·cm (over half of a value near zero) for Rh's, and by 40% for Ni in NiAl. From about 100 sites to twice as many, it changed by 7% for that jump and by 4% for one of Al in CuAl2. Twice as many images changed it by 2% or less for Mn in Cu and Nb in Al3Nb, by 3 and 12 µΩ·cm (17% and nearly all, of values near zero) for Ir in IrAl and Rh in RhSi, and by 6 to 48% for Co in Cu, Rh, Ir, W and Co2Si, whose electronic state seems to switch on the way. A band of 11 images changed it by at most 5% in five crooked jumps, and twice the broadening raised Mo's by 11%. On unrelaxed jumps in PBEsol, a rough second route through the program's own linear response gave the force at the top within about 15% in Cu and Al and 35% in Mo. The single relaxation time is untested, and matters most where electrons and holes nearly cancel.", "lab check": "This method missed its lab check. Against 14 firmly measured effective charges times resistivities, nearly all in noble or simple metals, the main method had the wrong sign in 1 (sodium, whose cold cell distorted), and erred by a factor of 1.7 on average, with a wrong sign counted as tenfold. Against 14 less certain ones it had the wrong sign in 4, and the factor was 3.3. In transition metals its sign was wrong in 3 of 4. Most measurements include the direct force, and laboratories differ severalfold. We found none for Ru, Mo, Rh, Ir, W or a compound.", "host": {"formula": "RhAl", "structure": "CsCl type", "space group": "Pm-3m (221)", "a, b and c in r²SCAN, Å": [2.979, 2.979, 2.979]}, "jump": {"sites": "from the Al site to another", "length, Å": 2.98, "in units of a, b and c": [1.0, 0.0, 0.0], "its path, in r²SCAN": "With its copies this jump leads through the whole crystal."}, "result": {"about": "K is the current's work over the whole jump, divided by the jump's length, the charge e and the current density. It's negative where the atom is pushed along the electrons' flow, towards the anode, and K over the metal's resistivity is the wind's part of this jump's effective charge Z*. The field's direct force isn't in it. An element's measured Z* combines all the jumps that carry it through the crystal, and a solute's also has the flow of vacancies around it.", "the wind's coefficient K, in µΩ·cm, for a current along the jump": {"r²SCAN": -5, "PBEsol": -3, "RPBE": -4, "LAK": -8}, "K with the Fermi level 0.05 eV lower and higher, in r²SCAN": [-7, -3], "direction": "The direction is uncertain, as a value lies within 20 µΩ·cm of zero or changes sign with the Fermi level. K's real sign may be the opposite, since this method often had the wrong sign against the few, uncertain measurements in transition metals. This record's doubts may reach the sign too.", "the size of its mean force at 10 MA/cm², in r²SCAN, eV/µm": 0.005, "the highest energy over the start, with no current, eV": {"r²SCAN": 2.18, "PBEsol": 2.11, "RPBE": 1.91}, "rates": {"about": "The common logarithm of (kT/h) exp(−E/kT), per second, for this jump once the vacancy is there, with the highest energy as E. The prefactor is assumed, so it may be a power of ten or two off. In our tests, larger cells changed such barriers by up to 7%, or by up to about 2.5 powers of ten at 105 °C.", "105 °C": {"r²SCAN": -16.2, "PBEsol": -15.2, "RPBE": -12.6}, "400 °C": {"r²SCAN": -3.2, "PBEsol": -2.7, "RPBE": -1.2}}}, "along the path, in r²SCAN": {"the atom's progress along the jump at each image, Å": [0.06, 0.32, 0.59, 0.88, 1.19, 1.49, 1.79, 2.09, 2.39, 2.66, 2.92], "energy at each image, eV": [0.0, 0.21, 0.75, 1.44, 1.99, 2.18, 1.99, 1.44, 0.75, 0.21, 0.0], "K in each stretch between images, µΩ·cm": [11, 4, -6, -16, -18, -18, -16, -6, 4, 11], "its nearest atoms in r²SCAN, Å": {"at the start": ["4 Rh at 2.55", "2 Rh at 2.61", "2 Rh at 2.62", "4 Al at 2.97", "1 Al at 3.03"], "at the top": ["4 Rh at 2.29"]}, "the whole defect's resistivity, µΩ·cm per at.%": {"by our script, with Ziman's formula, along the jump": {"at the start": 3.82, "at the middle image": 6.77}}}, "series": ["The electrons' wind on the host atoms in conductors for wiring"], "structures, in r²SCAN": {"crystal": {"primitive vectors, Å": [[2.979, 0.0, 0.0], [0.0, 2.979, 0.0], [0.0, 0.0, 2.979]], "atoms, Å": ["Rh 0 0 0", "Al 1.4895 1.4895 1.4895"], "supercell, in primitive vectors": [[3, 0, 3], [0, 3, 3], [-3, 0, 3]]}, "the jump's two sites, Å": [[1.4895, 1.4895, 1.4895], [4.4684, 1.4895, 1.4895]], "the atom and its nearest at the start, from its first site": ["Al 0.06 0 0", "Rh 1.484 -1.496 -1.496", "Rh 1.484 1.496 -1.496", "Rh 1.485 1.495 1.495", "Rh 1.485 -1.495 1.495", "Rh -1.496 -1.486 -1.487", "Rh -1.496 -1.486 1.486", "Rh -1.496 1.486 1.485", "Rh -1.496 1.486 -1.487", "Al 0.013 0 -2.967", "Al 0.013 0 2.967", "Al 0.013 2.967 0", "Al 0.013 -2.967 0", "Al -2.975 0 0", "Al 2.98 0 -2.92", "Al 2.98 2.921 0", "Al 2.98 0 2.92", "Al 2.98 -2.921 0"], "the atom and its nearest at the top, from its first site": ["Al 1.49 0 0", "Rh 1.488 1.618 -1.618", "Rh 1.491 -1.618 1.618", "Rh 1.488 -1.618 -1.618", "Rh 1.491 1.618 1.618", "Al 2.982 0 -2.949", "Al -0.003 0 2.949", "Al 2.983 2.95 0", "Al -0.004 0 -2.95", "Al -0.004 2.95 0", "Al -0.004 -2.95 0", "Al 2.983 0 2.95", "Al 2.983 -2.95 0", "Rh 4.464 -1.5 -1.5", "Rh 4.464 1.5 -1.5", "Rh -1.486 -1.5 1.5", "Rh -1.486 1.5 1.5", "Rh 4.466 -1.502 1.502", "Rh 4.466 1.502 1.502", "Rh -1.487 -1.502 -1.502", "Rh -1.487 1.502 -1.502"]}, "run_times": ["r²SCAN relaxation of the perfect crystal (2 atoms): 7 s on 8 vCPUs (AMD EPYC).", "r²SCAN relaxations and nudged elastic band in the DFT code (107 atoms): 2,460 s on 16 vCPUs (AMD EPYC).", "r²SCAN single points along a jump, with their models in local orbitals, in the DFT code (107 atoms): 1,863 s on 32 vCPUs (AMD EPYC 9755).", "PBEsol stresses of the perfect crystal, for its volume, in the DFT code (2 atoms): 11 s on 8 vCPUs (AMD EPYC).", "PBEsol single points along a jump, with their models in local orbitals, in the DFT code (107 atoms): 1,257 s on 32 vCPUs (Intel Xeon).", "RPBE stresses of the perfect crystal, for its volume, in the DFT code (2 atoms): 11 s on 8 vCPUs (AMD EPYC).", "RPBE single points along a jump, with their models in local orbitals, in the DFT code (107 atoms): 458 s on 32 vCPUs (AMD EPYC).", "LAK stresses of the perfect crystal, for its volume, in the DFT code (2 atoms): 11 s on 8 vCPUs (AMD EPYC).", "LAK single points along a jump, with their models in local orbitals, in the DFT code (107 atoms): 1,529 s on 32 vCPUs (AMD EPYC 9755).", "r²SCAN residual resistivity in the DFT code (107 atoms): 86 s on 16 vCPUs (AMD EPYC)."]}